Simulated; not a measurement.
{"formula": "Ag2InGaSe4", "space_group": "I-4", "property": "band gap under pressure", "method": {"name": "r²SCAN+rVV10, from cells of slightly less and more volume with the shape and atoms relaxed, at 0 K", "program": "dft", "known_error": "In our tests of r²SCAN on nine mostly stiff crystals without moments, the gap's dE/d ln V was on average 1.0 eV from the measured one and its dE/dP 7 meV per GPa, though a soft crystal's error per GPa can be many times that."}, "notes": ["The remaining notes are on the crystal's structure and ground state.", "r²SCAN+rVV10 puts Cu's and Ag's filled d levels too high, so such a compound's gap is typically 0.6 to 1.1 eV too narrow, and can close."], "structure": {"cell": {"a": 6.051, "c": 11.37}, "sites": [["Ag", "2a", 0, 0, 0], ["Ag", "2c", 0, 0.5, 0.25], ["In", "2b", 0, 0, 0.5], ["Ga", "2d", 0, 0.5, 0.75], ["Se", "8g", 0.2316, 0.2642, 0.6312]], "relaxed_in": "r²SCAN+rVV10", "starting_structure": "a calculated one from the Materials Project"}, "values": {"gap_slope_with_pressure_meV_per_GPa": 34.2, "gap_slope_with_log_volume_eV": -1.96, "least_direct_gap_slope_with_log_volume_eV": -1.96, "hydrostatic_bulk_modulus_GPa": 57.3}, "ground_state": {"method": "r²SCAN+rVV10", "program": "dft", "energy_above_hull_meV_per_atom": 1, "band_gap_eV": 0.61, "magnetic_order": "none"}, "notes_on_the_results": {"notes": ["With 2% less and more volume (steps of 0.02 in ln V), and the shape and atoms relaxed, the pressure changes by +1.20 and −1.09 GPa, which is a bulk modulus of 57.3 GPa. Each 1% of volume changes a by 0.29% and c by 0.43%.", "The r²SCAN+rVV10 gap changes by +40 meV when squeezed and by −38 meV when stretched, so dE/d ln V is −1.96 eV and dE/dP is 34.2 meV per GPa.", "The gap stays direct, so the least direct gap has nearly the same slope."]}, "run_times": {"this_property": ["r²SCAN+rVV10 relaxation in a fixed cell, 7 runs (8 atoms, 200 k-points): from 10 s (1 step) to 40 s (3 steps) on 16 vCPUs, summing to 2.5 min.", "r²SCAN+rVV10 single point with band energies, 3 runs (8 atoms, 5×5×5 k-mesh, bands at 44 k-points): 22 to 29 s each on 4 vCPUs (AMD EPYC), summing to 80 s.", "Together these used 46 vCPU-minutes."]}}